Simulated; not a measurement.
{"formula": "Li2TiO3", "space_group": "C2/c", "property": "lattice thermal conductivity", "of": {"temperature_K": 600}, "method": {"name": "the phonons' Boltzmann equation with three-phonon, four-phonon and isotope scattering, and wave-like tunnelling between branches, on forces from r²SCAN", "program": "The DFT code, phono3py 4.13 and FourPhonon 1.3, with our own scripts for the force constants", "known_error": "In our tests near 300 K, some in PBEsol, crystals that were too anharmonic for this method or had imaginary modes came out at 0.3 to 4 times the measured value."}, "notes": ["An element's sites are numbered in the order in which the structure lists them.", "Wavevectors q are in the reciprocal axes of the conventional cell.", "The remaining notes are on the crystal's structure and ground state.", "In a wide-gap oxide of Ti, V, Nb, Ta, Mo or W, the gap in r²SCAN is typically 0 to 15% below the measured edge of absorption, by our tests."], "caution": "Some of these results are doubtful; see the notes after them.", "values": {"conductivity_W_per_m_K": null}, "structure": {"cell": {"a": 5.047, "b": 8.761, "c": 9.694, "beta": 100.23}, "sites": [["Li", "4c", 0.25, 0.25, 0], ["Li", "4e", 0, 0.5842, 0.25], ["Li", "8f", 0.2396, 0.4203, 0.4995], ["Ti", "4e", 0, 0.2494, 0.25], ["Ti", "4e", 0, 0.9172, 0.25], ["O", "8f", 0.1057, 0.0842, 0.1365], ["O", "8f", 0.1389, 0.406, 0.1341], ["O", "8f", 0.1401, 0.2371, 0.6364]], "relaxed_in": "r²SCAN", "starting_structure": "a measured one from the Crystallography Open Database"}, "ground_state": {"method": "r²SCAN", "program": "dft", "energy_above_hull_meV_per_atom": 0, "magnetic_order": "none"}, "notes_on_the_results": {"notes": ["The conductivity isn't settled, since at 600 K the calculated widths of its phonons are on average 18.6% of their frequencies, counting none as over 100%, and we trust this perturbation theory only up to 8%. Without four-phonon scattering, whose calculated rates are unsure once they are so high, the mean width would be 10.7%. The fitted force constants give no imaginary phonon.", "The solution itself came to 2.08 W/(m K), as a mean over directions. That and the figures below may be far off, and count as no values. In our tests, crystals that were too anharmonic mostly came out at 0.4 to 0.9 times their measured conductivities, but CuI at 4 times. The force constants were fitted to the forces in 70 randomly displaced supercells, with Born charges found by perturbation theory with r²SCAN.", "By direction, the solution came to 2.20 W/(m K) along a, 2.39 along b and 1.65 along c.", "The heat capacity is 4.35 MJ/(m³ K). In displacements as large as classical thermal motion's, the cubic forces are 21% of the harmonic ones. The strongest bonds set that figure, which says little of a loosely held atom. Over all the modes, most of which carry little heat, the phonons' widths are on average 18.6% of their frequencies, and would be 10.7% without four-phonon scattering. Four-phonon collisions make 32% of the scattering of those that carry the heat.", "Half of the heat is carried by phonons below 113 cm⁻¹, and nine tenths below 361, in a spectrum that reaches 771. Half is carried by free paths of over 2.8 nm, in modes that hold 0.64% of the heat capacity. Half is carried by phonons that are faster than 4.8 km/s, and half by those that live longer than 0.56 ps. These medians follow whichever modes still carry the heat, so more scattering can raise them.", "By frequency, in steps of 100 cm⁻¹ from zero, the shares of the heat are 42, 41, 4, 4, 2 and 3%, with 4% above 600. By branch, counted from the lowest at each wavevector, the first 6 carry 10, 23, 8, 4, 5 and 16%, and the other 66 together 35%.", "These are the 8 modes with the largest shares of the heat on this mesh of 210 wavevectors, each with its number of equivalent wavevectors, its frequency, speed and lifetime, and their joint share: branch 2 at q = (0, 1/5, 0), ×2, 44 cm⁻¹, 5.7 km/s, 8.2 ps, 7.7%; branch 7 at q = (0, 0, 1/3), ×2, 91 cm⁻¹, 7.3 km/s, 1.9 ps, 5.2%; branch 2 at q = (1/7, 0, 0), ×2, 52 cm⁻¹, 5.3 km/s, 3.9 ps, 4.4%; branch 2 at q = (0, 1/5, 1/3), ×4, 75 cm⁻¹, 5.5 km/s, 1.5 ps, 3.6%; branch 3 at q = (0, 1/5, 0), ×2, 69 cm⁻¹, 8.9 km/s, 1.1 ps, 2.5%; branch 6 at q = (1/7, 1/5, −1/3), ×4, 118 cm⁻¹, 7.4 km/s, 0.56 ps, 2.2%; branch 2 at q = (1/7, 0, −1/3), ×2, 72 cm⁻¹, 5.6 km/s, 1.6 ps, 2.2%; branch 2 at q = (1/7, 1/5, 0), ×4, 66 cm⁻¹, 5.0 km/s, 1.1 ps, 1.8%. The modes nearest Γ also stand for the longer waves that the mesh misses, so their shares, and those of the lowest frequencies, depend on the mesh. The four-phonon rates are sampled at random, so the lifetime and share of a mode that is scattered mostly that way can be far off.", "It would be 26% higher without four-phonon scattering, the same with one isotope of each element, and the same by relaxation times. Tunnelling between modes gives 60% of it, or 1.2 W/(m K), which is left out of the shares of the heat above. Our own correction for the longest sound waves, which phono3py's mesh samples poorly, gives 6% of the conductivity. In grains of 100 nm, whose walls scatter every phonon, it is 2.02 W/(m K), or 97% as much. That includes 1.2 W/(m K) of tunnelling, which was calculated again with the walls' scattering added to the modes' widths. Of the heat in those grains, tunnelling aside, half is carried below 118 cm⁻¹ and nine tenths below 373, and the lowest three branches carry 38%. With tunnelling, the conductivity within such a grain is 2.16 W/(m K) along a, 2.29 along b and 1.61 along c. Tunnelling isn't calculated again for the mean values without four-phonon scattering and with one isotope of each element, but is held at 1.2 W/(m K).", "By the fitted force constants, the lowest optical mode at Γ is 81 cm⁻¹, moving the atoms mostly along c, with 91% of its kinetic energy on Ti (46% on Ti1 and 45% on Ti2); and the lowest mode of the waves that double the cell, at q = (0, 0, 1/2), is 59 cm⁻¹, moving the atoms mostly along a, with 49% of its kinetic energy on Ti (25% on Ti2 and 24% on Ti1), 40% on O (14% on O3 and 14% on O1) and 10% on Li. A mode can be low because its atoms are heavy, so these shares needn't show which atom is held most loosely.", "At 600 K its phonons are strongly damped. Heat then also shifts their frequencies, which is left out, and can change the value by a third or more. This cell is nearly made up of copies of a smaller one, whose branches it folds together, so tunnelling's share isn't settled. In our test, on structures that a learned potential relaxed and with its forces, practically pure MgO, Si and AlN in cells of 16 to 64 atoms got 11 to 25% less conductivity than in their own cells, and up to 22% of it counted as tunnelling, against under 1%.", "A separate calculation of its harmonic spectrum, by frozen waves, found no imaginary mode at its own wavevectors."]}, "run_times": {"this_property": ["Drawing of randomly displaced supercells: 3 s on 4 vCPUs (Intel Xeon).", "r²SCAN single point, 21 runs: from 16 s (72 atoms, 2×2×2 k-mesh) to 72 s (120 atoms, 2×2×2 k-mesh) on 4 vCPUs, summing to 13 min.", "r²SCAN single point, 53 runs: from 5 s (72 atoms, 6 k-points) to 19 s (120 atoms, 2×2×2 k-mesh) on 16 vCPUs, summing to 9.9 min.", "r²SCAN DFPT permittivity and Born charges with their ground state (24 atoms, 50 k-points, further k-points of its own for the field's response): 4 s on one H100 GPU.", "phono3py and FourPhonon, phonon Boltzmann transport with three-phonon scattering and randomly sampled four-phonon processes, after a fit of force constants to given forces (24 atoms, 210 three-phonon q-points): 5.5 min on 16 vCPUs (AMD EPYC).", "Together these used 5.0 vCPU-hours and 4 s of an H100."]}}